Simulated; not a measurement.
{"formula": "AgAuC4S4O12F12", "space_group": "C2/c", "property": "Mössbauer parameters", "of": {"nucleus": "197Au"}, "method": {"name": "r²SCAN+rVV10", "program": "dft", "known_error": "Those of linear gold(I) were 11 to 38% too small, and those of square-planar gold(III) up to 1.9 mm/s off, most of all where the measured one is near zero."}, "notes": ["Spin–orbit coupling is left out, which can move the gradients at and beside Au. In our tests it moved some heavy elements' by next to nothing, and Bi's in Bi₂Se₃ by over half.", "The remaining notes are on the crystal's structure and ground state.", "r²SCAN+rVV10 puts Cu's and Ag's filled d levels too high, so such a compound's gap is typically 0.8 to 1.5 eV too narrow, and can close."], "caution": "The crystal's structure or ground state is in some doubt; see the notes after the results.", "values": {"sites": {"Au": {"isomer_shift_mm_per_s": null, "quadrupole_splitting_mm_per_s": -1.35, "Vzz_1e21_V_per_m2": -12.3, "asymmetry": 0.48, "Vzz_axis": "at 87° to its shortest bond (to O)"}}}, "structure": {"cell": {"a": 21.672, "b": 4.787, "c": 17.236, "beta": 101.89}, "sites": [["Ag", "4e", 0, 0.3502, 0.25], ["Au", "4a", 0, 0, 0], ["C", "8f", 0.171, 0.2192, 0.9078], ["C", "8f", 0.1732, 0.1799, 0.6468], ["S", "8f", 0.0846, 0.1593, 0.8811], ["S", "8f", 0.0925, 0.3315, 0.6265], ["O", "8f", 0.0542, 0.4273, 0.878], ["O", "8f", 0.0523, 0.0656, 0.6091], ["O", "8f", 0.0773, 0.0118, 0.4533], ["O", "8f", 0.0859, 0.4924, 0.0582], ["O", "8f", 0.0755, 0.0077, 0.3104], ["O", "8f", 0.0867, 0.4467, 0.7015], ["F", "8f", 0.1858, 0.3774, 0.9719], ["F", "8f", 0.1881, 0.348, 0.8472], ["F", "8f", 0.1878, 0.0884, 0.5801], ["F", "8f", 0.2004, 0.0247, 0.4204], ["F", "8f", 0.1763, -0.0296, 0.6977], ["F", "8f", 0.2135, 0.6213, 0.178]], "relaxed_in": "r²SCAN+rVV10", "starting_structure": "a calculated one from the Materials Cloud three-dimensional crystals database, as copied in the data set Massive Atomic Diversity"}, "ground_state": {"method": "r²SCAN+rVV10", "program": "dft", "energy_above_hull_meV_per_atom": 193, "magnetic_order": "none"}, "notes_on_the_results": {"notes": ["The parameters are for atoms at rest. Velocities are for the γ ray of 77.3 keV. The splitting has the sign of eQVzz, for the ground level's tabulated quadrupole moment Q of +547 mb (Stone, IAEA, INDC(NDS)-0833, 2021).", "At Au the isomer shift comes out as −0.98 mm/s.", "By Löwdin's projections in the DFT code, Au's d orbitals hold 8.98 electrons, and dxy + dx²−y² − (dxz + dyz)/2 − dz² is −0.72, with z along the axis of Vzz. These counts move charge from anions to cations, so they compare only between sites with like neighbours, and to about 0.03 electron. A positive imbalance makes Vzz more positive, but uneven p orbitals, which aren't counted, often outweigh it.", "The isomer shift is against a source in Pt, from the density at the nucleus by a straight line that is fitted to the measured shifts of 12 sites. It misses those by nearly a fifth of their range, so the shift isn't given as a value.", "The remaining notes are on the crystal's structure and ground state.", "The crystal's relaxation moved far from the starting structure."]}, "run_times": {"this_property": ["r²SCAN+rVV10 single point with electric field gradients (68 atoms, 60 k-points): 3.5 min on 4 vCPUs (Intel Xeon).", "r²SCAN+rVV10 single point (68 atoms, 60 k-points): 75 s on 16 vCPUs (AMD EPYC).", "Together these used 34 vCPU-minutes."]}}